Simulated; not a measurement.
{"formula": "(H3O)Na3(UO2)2(SeO3)4·H2O", "space_group": "P-1", "property": "Bader charges", "method": {"name": "r²SCAN+rVV10, with Bader's analysis of the density", "program": "our DFT code", "known_error": "In our tests on over 100 crystals, our DFT code's and VASP's mean charges of an element differed by 0.01 e in the median, and by about 0.3 e at most, in perchlorates, where our DFT code's match a calculation with all the electrons."}, "notes": ["Sites are numbered by element in the order of the structure's list, and are given only where an element's atoms differ by 0.05 e or more.", "A Bader charge is not an oxidation state: in a salt it's usually smaller, and in an alloy it also counts how the atoms share the space.", "Our own script averages the atoms' charges, and gives any maximum of the density on a bond between two like atoms of a non-metal or metalloid to those atoms.", "The values leave out spin–orbit coupling.", "The remaining notes are on the crystal's structure and ground state.", "Where empty 5f levels set the gap, that in r²SCAN+rVV10 can be far narrower than a hybrid functional's, and we haven't tested it against measurement.", "With spin–orbit coupling a gap in r²SCAN+rVV10 is usually too narrow, so it needn't be nearer the real one than the gap without."], "caution": "The crystal's structure or ground state is in some doubt; see the notes after the results.", "values": {"mean_charges_e": {"Na": 0.9, "U": 3.07, "H": 0.65, "Se": 2.08, "O": -1.13}, "charges_of_unlike_sites_e": {"H1": 0.67, "H2": 0.67, "H3": 0.62, "H4": 0.67, "H5": 0.62, "O1": -1.26, "O2": -1.02, "O3": -1.19, "O4": -1.16, "O5": -1.18, "O6": -1.12, "O7": -1.14, "O8": -1.27, "O9": -1.17, "O10": -0.94, "O11": -0.93, "O12": -1.15, "O13": -1.17, "O14": -1.18, "O15": -1.19, "O16": -1.16, "O17": -1.17, "O18": -1.0}, "mean_basin_volumes_Å3": {"Na": 8.6, "U": 14.4, "H": 1.6, "Se": 16.1, "O": 16.3}}, "structure": {"cell": {"a": 9.598, "b": 9.7, "c": 11.309, "alpha": 84.13, "beta": 65.2, "gamma": 63.03}, "sites": [["Na", "2i", 0.0992, 0.1235, 0.4779], ["Na", "2i", 0.2437, 0.427, 0.4796], ["Na", "2i", 0.3368, 0.7192, 0.4969], ["U", "2i", 0.165, 0.3443, 0.194], ["U", "2i", 0.3633, 0.8063, 0.8052], ["H", "2i", -0.0054, 0.325, 0.0264], ["H", "2i", 0.0446, 0.6997, 0.0969], ["H", "2i", 0.0855, 0.2771, 0.6715], ["H", "2i", 0.1521, 0.1844, 0.8988], ["H", "2i", 0.2759, 0.157, 0.6318], ["Se", "2i", 0.0547, 0.0043, 0.2355], ["Se", "2i", 0.2887, 0.6098, 0.2168], ["Se", "2i", 0.2967, 0.4575, 0.7678], ["Se", "2i", 0.4857, 0.941, 0.2005], ["O", "2i", 0.0221, 0.2472, 0.9587], ["O", "2i", 0.0418, 0.377, 0.3715], ["O", "2i", 0.0624, 0.9246, 0.6074], ["O", "2i", 0.072, 0.5446, 0.8472], ["O", "2i", 0.1119, 0.6218, 0.1977], ["O", "2i", 0.0946, 0.9363, 0.8273], ["O", "2i", 0.1462, 0.1274, 0.1714], ["O", "2i", 0.1959, 0.2238, 0.5949], ["O", "2i", 0.2058, 0.6714, 0.3736], ["O", "2i", 0.2875, 0.3222, 0.02], ["O", "2i", 0.3013, 0.8305, 0.9776], ["O", "2i", 0.3267, 0.587, 0.8332], ["O", "2i", 0.3259, 0.0812, 0.7942], ["O", "2i", 0.3424, 0.4929, 0.6126], ["O", "2i", 0.3629, 0.4108, 0.2277], ["O", "2i", 0.377, 0.8995, 0.344], ["O", "2i", 0.3942, 0.1435, 0.23], ["O", "2i", 0.4424, 0.7752, 0.629]], "relaxed_in": "r²SCAN+rVV10", "starting_structure": "a calculated one from the Materials Project"}, "ground_state": {"method": "r²SCAN+rVV10", "program": "our DFT code", "energy_above_hull_meV_per_atom": 0, "magnetic_order": "none"}, "notes_on_the_results": {"notes": ["The remaining notes are on the crystal's structure and ground state.", "The ground state's band edges weren't searched for again with spin–orbit coupling, so its gap with that may be too wide."]}, "run_times": {"this_property": ["Our DFT code, r²SCAN+rVV10 single point with Bader charges (64 atoms, 48 k-points): 1.7 min on 16 vCPUs (AMD EPYC)."]}}